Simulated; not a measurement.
{"formula": "NiGaTe", "space_group": "R-3m", "property": "orbital make-up of the electronic states", "method": {"name": "r²SCAN+rVV10, with Löwdin's projections of the states", "program": "our DFT code", "known_error": "In our tests on 61 crystals, our DFT code and VASP agreed within 0.05 eV on a centre and 1 point on a share nine times in ten, but another choice of orbitals often changes a share by 10 to 60% of itself, and typically moves a centre by 0.1 eV, or by 0.3 for an early metal's d and 0.7 for a metal's p."}, "notes": ["Our DFT code projects the states on free atoms' orbitals, made orthogonal by Löwdin's method, and our own script averages over energy, so counts and shares are approximate.", "A shell's centre is the mean energy of the middle 80% of its filled states, over all its element's atoms, and its marks are the means around their 10% and 90% points. Its count includes its share of the bonds, so a formally empty shell has one too.", "Energies are from the Fermi level, and states are counted down to −12 eV, or −17 for Ga 4s, Ga 4p, Te 5s and Te 5p. A shell may have gaps between its marks, so its centre is a mean and needn't be a level. Weight in a distant band can pull a mark far out, and the centre too.", "Densities of states are of both spins, and are converged to about 5%, except beside narrow peaks and in dips. Those at the Fermi level are averaged over about 0.1 eV, so beside a steep edge they take in its tail.", "The rest of the states lies in shells that aren't named, such as most elements' outer s, or in no orbital, as between the atoms. Most metals' empty p shells aren't projected on, so their neighbours' counts and shares take in part of that weight.", "These states are calculated without spin–orbit coupling, which would split Te 5p."], "structure": {"cell": {"a": 3.963, "c": 25.367}, "sites": [["Ni", "6c", 0, 0, 0.1012], ["Ga", "6c", 0, 0, 0.1963], ["Te", "6c", 0, 0, 0.3919]], "relaxed_in": "r²SCAN+rVV10", "starting_structure": "a calculated one from the Alexandria database"}, "values": {"filled_shells": {"Ni 3d": {"electrons_per_atom": 8.9, "centre_eV": -2.16, "lower_mark_eV": -3.8, "upper_mark_eV": -1.0}, "Ga 4s": {"electrons_per_atom": 1.2, "centre_eV": -6.9, "lower_mark_eV": -9.9, "upper_mark_eV": -3.0}, "Ga 4p": {"electrons_per_atom": 2.2, "centre_eV": null, "lower_mark_eV": null, "upper_mark_eV": -0.9}, "Te 5s": {"electrons_per_atom": 1.8, "centre_eV": -11.61, "lower_mark_eV": -12.9, "upper_mark_eV": -6.0}, "Te 5p": {"electrons_per_atom": 4.1, "centre_eV": -3.52, "lower_mark_eV": -6.3, "upper_mark_eV": -0.8}}, "states_at_the_fermi_level_per_eV_per_atom": 0.36, "mean_states_per_eV_per_atom_in_ranges_from_the_fermi_level": {"−1.5 to 0 eV": 0.72, "−0.3 to 0 eV": 0.41, "0 to 0.3 eV": 0.34, "0 to 1.5 eV": 0.27}, "shares_at_the_fermi_level_percent": {"Te 5p": 43, "Ni 3d": 30, "Ga 4p": 18, "Ga 4s": 2, "Te 5s": 1, "the rest": 6}, "states_at_the_fermi_level_per_eV_per_atom_of_its_element": {"Ni 3d": 0.33, "Ga 4s": 0.023, "Ga 4p": 0.2, "Te 5s": 0.015, "Te 5p": 0.47}}, "ground_state": {"method": "r²SCAN+rVV10", "program": "our DFT code", "energy_above_hull_meV_per_atom": 35, "magnetic_order": "none"}, "notes_on_the_results": {"notes": ["Part of Ga 4p lies far down, among the s bands, which pull its lower mark down to −10.6 eV, and can pull its centre too, which comes out at −4.32 eV, so neither is given as a value.", "Within 1.5 eV of the Fermi level the density of states, per eV and atom and averaged over about 0.1 eV, is highest (1.09) at the lower end of that range. Within 1.5 eV of the Fermi level it is lowest (0.17) at +0.85 eV."]}, "run_times": {"this_property": ["Our DFT code, r²SCAN+rVV10 single point with density of states (6 atoms, 10×10×10 k-mesh, 19×19×19 k-mesh for the density of states): 26 s on 16 vCPUs (AMD EPYC)."]}}